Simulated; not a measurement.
{"material": "amorphous SiO₂/largely crystalline HfO₂ with an oxide layer of 75% Ba and 25% La", "family": "dipole layers between amorphous silica and largely crystalline hafnia", "design": {"dopant": "Ba", "codopant": "La", "share": 25}, "added_cations_1e14_per_cm2": {"Ba": 5.44, "La": 1.81}, "method": "Learned potentials made this structure. NEP89 quenched the two films, and PET-MAD relaxed them, and then, with every mass set to 25 u, melted the middle of the stack at 5000 K, held it at 3200 K for 4.5 ps, cooled it to 1400 K in 9 ps and then to 100 K, and relaxed it. r²SCAN at 500 eV (PAW, Γ point, dipole correction) then relaxed it for up to 12 steps, towards 0.12 eV/Å. Atoms tagged 0 stayed where the potentials put them, and those tagged 2 moved as one body. The undoped stacks' and crystalline oxides' values were calculated beforehand in the DFT code, with the same PAW files. A threshold shift is the vacuum step of a blank, which is the same stack with a layer of HfO₂, less this stack's.", "check_against_measurements": "This method missed its check: for six elements, differences between mean shifts were 0.32 V off, where 0.25 was allowed and predicting no change gives 0.44. That supports a large change's direction, and not its size. The other quantities are unchecked. No measured shift was compared for Ba.", "limits": "There is no silicon channel, gate metal or fixed charge, and the layer was put at the interface by hand. The potentials have no explicit long-range electrostatics. PET-MAD's energies favour large dipoles more than r²SCAN's do, so it probably exaggerates differences between layers. The slab's free faces can set its gap. The melt's height is fixed by an assumed volume for each oxide, which the added thickness mostly repeats.", "note": "This is one small glass. Its step scatters from glass to glass by 0.6 to 1.2 V, depending on the layer, so only the mean of many is a prediction. A state's shares are as the DFT code divides it among the atoms, and another division would give other shares.", "zero_of_the_shifts": "The blank only adds HfO₂ to HfO₂, which should shift nothing, yet its vacuum step lies 0.26 ± 0.05 V from that of the stack with no layer, for an unknown cause. So the zero of these shifts is unsure by about that much, and those from the blank were mostly more negative than the measured ones.", "threshold_shift_of_all_cells_V": {"mean": -1.266, "standard_error": 0.076, "cells": 128, "mean_from_the_stack_with_no_layer": -1.001}, "r2SCAN": {"vacuum_step_hafnia_less_silica_eV": 0.378, "slab_gap_eV": 3.55, "highest_filled_state_shares": {"Si": 0.0, "O": 0.93, "Hf": 0.04, "Ba": 0.02, "La": 0.01}, "lowest_empty_state_shares": {"Si": 0.17, "O": 0.69, "Hf": 0.01, "Ba": 0.13, "La": 0.0}, "threshold_shift_V": -2.072, "largest_force_left_eV_per_angstrom": 0.49, "dopants": {"Ba": {"effective_coordination_number": 5.58, "oxygen_bond_angstrom": 2.753, "share_of_its_oxygens_on_Si": 0.64, "share_of_its_oxygens_on_Hf": 0.44}, "La": {"effective_coordination_number": 4.76, "oxygen_bond_angstrom": 2.375, "share_of_its_oxygens_on_Si": 0.3, "share_of_its_oxygens_on_Hf": 0.8}}, "Si_O_Si_bridges": 42, "oxygens_on_one_Si": 12, "O_O_bonds": 0}, "structure_from_the_learned_potentials": {"cell_angstrom": [10.5, 10.5, 30.0], "elements": "Si O O O O O Si O O O O O Si Si O Si O O O Si O O O Si O Si Si Si O O Si Si O Si Si Si O O O Si Si O Si O O Si O O O O O Si O Si O O O O Si O Si O Si O O O O O O O O O O O O O O O Hf Hf O O O O O Hf Hf Hf Hf O O O O O O O Hf O Hf Hf O Hf O Hf Hf O O O O O Hf O O O O O O Hf O O O Hf O O Hf Hf O Hf O O Hf O Hf Hf O Hf O O O O O O Hf Hf O O Ba O O Ba O O La O Ba Ba O Ba O La Ba", "tags": "11011111001111111000010010000111011000100000100000101010101000101110011111122212122121211121221121222221222111211212211212111112221221221112221111111111111111111", "positions_angstrom": [[9.377, 0.705, 11.709], [2.405, 5.543, 13.333], [5.498, 1.942, 8.002], [3.723, 6.653, 15.452], [8.803, 1.561, 12.954], [5.726, 9.337, 11.974], [2.344, 6.444, 9.688], [8.733, 4.783, 14.643], [8.62, 5.064, 6.902], [3.021, 6.167, 8.209], [4.829, 2.226, 12.473], [6.234, 6.102, 10.85], [6.95, 9.267, 10.962], [4.735, 5.95, 11.384], [2.907, 8.231, 13.443], [7.376, 5.426, 15.541], [8.023, 8.029, 11.15], [2.45, 4.68, 6.0], [6.457, 4.384, 8.231], [3.416, 8.642, 6.463], [3.221, 0.674, 7.642], [8.309, 5.883, 9.448], [1.993, 8.897, 7.259], [6.089, 3.212, 7.18], [8.459, 5.657, 12.148], [8.752, 9.887, 7.524], [2.376, 6.126, 6.694], [6.188, 8.374, 8.014], [5.011, 3.895, 6.176], [3.739, 1.81, 10.149], [1.607, 4.687, 12.196], [3.827, 2.902, 11.477], [9.232, 0.253, 6.225], [7.818, 6.459, 10.9], [9.538, 5.563, 13.439], [0.744, 7.982, 7.786], [3.233, 3.182, 7.995], [9.786, 8.64, 7.697], [1.217, 7.593, 9.343], [7.53, 5.58, 8.018], [8.826, 3.444, 6.804], [0.48, 1.343, 7.842], [0.002, 1.269, 6.283], [3.533, 9.895, 5.433], [1.64, 5.37, 10.682], [3.462, 3.5, 6.396], [7.404, 2.807, 6.332], [4.726, 8.61, 7.397], [8.807, 0.345, 8.844], [3.287, 2.171, 5.489], [4.732, 6.35, 12.944], [3.953, 1.818, 8.544], [0.059, 10.176, 11.906], [2.821, 0.724, 6.036], [2.318, 3.22, 12.014], [9.991, 2.781, 5.876], [3.662, 6.935, 10.57], [9.069, 2.975, 8.346], [3.398, 6.769, 13.849], [6.768, 6.92, 7.596], [9.789, 1.638, 8.903], [0.836, 6.633, 6.856], [4.032, 7.422, 16.905], [7.237, 9.408, 7.35], [7.884, 0.086, 11.14], [9.872, 1.829, 10.512], [0.106, 4.512, 12.731], [3.229, 7.18, 5.782], [1.272, 0.677, 5.522], [10.244, 6.824, 14.07], [4.39, 4.392, 11.003], [6.166, 8.855, 9.554], [8.922, 3.629, 18.908], [0.946, 5.022, 20.545], [3.009, 8.658, 17.264], [10.029, 5.233, 24.518], [1.972, 5.238, 24.557], [7.54, 3.49, 22.749], [2.473, 1.624, 19.167], [0.824, 10.483, 24.138], [4.154, 6.473, 18.248], [10.067, 3.482, 22.56], [1.974, 8.732, 24.557], [0.043, 8.43, 16.681], [4.774, 5.244, 24.499], [2.346, 8.79, 19.286], [3.405, 8.737, 23.023], [10.253, 3.318, 20.36], [2.386, 4.941, 18.956], [6.26, 10.012, 18.667], [4.776, 1.744, 24.501], [1.058, 10.41, 18.749], [10.066, 6.984, 22.561], [4.815, 6.989, 22.54], [0.818, 8.696, 20.692], [8.815, 1.57, 20.955], [8.657, 5.24, 23.045], [3.448, 1.982, 20.926], [8.657, 1.74, 23.045], [0.825, 6.985, 24.139], [7.542, 6.992, 22.749], [6.065, 10.492, 24.132], [4.774, 8.742, 24.497], [4.985, 6.72, 20.324], [0.826, 3.484, 24.14], [2.286, 10.484, 22.739], [4.814, 3.488, 22.544], [8.903, 0.087, 18.87], [8.94, 5.308, 20.955], [6.691, 7.187, 19.438], [6.067, 3.491, 24.132], [8.306, 9.976, 16.218], [8.572, 9.117, 20.945], [7.214, 5.242, 24.562], [6.24, 1.865, 20.201], [2.289, 3.488, 22.742], [10.03, 8.74, 24.517], [10.251, 10.443, 20.481], [5.578, 0.794, 15.988], [1.976, 1.734, 24.557], [9.342, 6.8, 18.847], [6.067, 6.992, 24.129], [0.859, 1.605, 20.638], [1.207, 3.261, 18.835], [10.108, 10.286, 17.185], [7.88, 5.301, 19.22], [3.607, 10.377, 19.288], [3.406, 1.737, 23.025], [7.217, 1.744, 24.567], [7.539, 10.494, 22.751], [4.945, 3.272, 20.458], [7.214, 8.743, 24.563], [3.405, 5.239, 23.025], [7.285, 0.222, 20.218], [2.286, 6.987, 22.738], [8.657, 8.743, 23.043], [3.663, 8.205, 20.691], [3.176, 1.282, 17.253], [6.168, 4.873, 20.181], [4.813, 10.49, 22.544], [10.034, 1.734, 24.513], [10.065, 10.48, 22.558], [0.007, 6.789, 20.472], [4.617, 10.356, 17.441], [5.333, 8.389, 16.669], [3.835, 3.414, 18.753], [7.209, 3.049, 11.774], [0.093, 1.007, 15.841], [3.655, 5.204, 20.781], [6.45, 9.302, 14.441], [7.197, 6.96, 15.13], [1.953, 5.084, 16.995], [7.592, 8.249, 17.606], [6.322, 4.236, 15.376], [0.567, 9.302, 14.199], [3.314, 9.638, 11.359], [1.516, 6.893, 18.974], [3.957, 3.236, 15.925], [7.932, 5.53, 17.1], [0.075, 6.189, 16.727], [8.11, 2.06, 15.655]]}, "structure_after_r2SCAN": {"cell_angstrom": [10.5, 10.5, 30.0], "elements": "Si O O O O O Si O O O O O Si Si O Si O O O Si O O O Si O Si Si Si O O Si Si O Si Si Si O O O Si Si O Si O O Si O O O O O Si O Si O O O O Si O Si O Si O O O O O O O O O O O O O O O Hf Hf O O O O O Hf Hf Hf Hf O O O O O O O Hf O Hf Hf O Hf O Hf Hf O O O O O Hf O O O O O O Hf O O O Hf O O Hf Hf O Hf O O Hf O Hf Hf O Hf O O O O O O Hf Hf O O Ba O O Ba O O La O Ba Ba O Ba O La Ba", "tags": "11011111001111111000010010000111011000100000100000101010101000101110011111122212122121211121221121222221222111211212211212111112221221221112221111111111111111111", "positions_angstrom": [[9.684, 0.445, 11.592], [2.124, 5.194, 12.938], [5.498, 1.942, 8.002], [3.292, 5.777, 15.23], [9.161, 0.979, 12.99], [5.84, 9.53, 11.999], [2.219, 6.333, 9.636], [8.548, 3.849, 14.281], [8.62, 5.064, 6.902], [3.021, 6.167, 8.209], [4.162, 1.744, 12.667], [5.954, 6.01, 10.672], [7.028, 9.112, 11.012], [4.56, 5.671, 11.379], [2.584, 7.8, 13.492], [7.21, 4.242, 15.299], [7.789, 7.689, 11.475], [2.45, 4.68, 6.0], [6.457, 4.384, 8.231], [3.416, 8.642, 6.463], [3.221, 0.674, 7.642], [8.23, 5.888, 9.47], [1.993, 8.897, 7.259], [6.089, 3.212, 7.18], [7.992, 5.137, 12.068], [8.752, 9.887, 7.524], [2.376, 6.126, 6.694], [6.188, 8.374, 8.014], [5.011, 3.895, 6.176], [3.8, 1.65, 10.122], [1.306, 4.367, 11.802], [3.593, 2.62, 11.485], [9.232, 0.253, 6.225], [7.548, 6.177, 10.918], [9.195, 4.879, 13.183], [0.744, 7.982, 7.786], [3.233, 3.182, 7.995], [9.786, 8.64, 7.697], [1.166, 7.548, 9.326], [7.53, 5.58, 8.018], [8.826, 3.444, 6.804], [0.48, 1.343, 7.842], [0.002, 1.269, 6.283], [3.533, 9.895, 5.433], [1.401, 5.126, 10.336], [3.462, 3.5, 6.396], [7.404, 2.807, 6.332], [4.726, 8.61, 7.397], [8.807, 0.345, 8.844], [3.287, 2.171, 5.489], [4.552, 6.106, 12.936], [3.953, 1.818, 8.544], [0.472, 9.998, 11.638], [2.821, 0.724, 6.036], [2.014, 2.924, 11.602], [9.991, 2.781, 5.876], [3.442, 6.661, 10.66], [9.069, 2.975, 8.346], [3.069, 6.305, 13.703], [6.768, 6.92, 7.596], [9.789, 1.638, 8.903], [0.836, 6.633, 6.856], [3.838, 6.359, 16.682], [7.237, 9.408, 7.35], [8.222, -0.309, 11.07], [10.022, 1.688, 10.49], [-0.196, 4.102, 12.26], [3.229, 7.18, 5.782], [1.272, 0.677, 5.522], [9.857, 6.102, 13.916], [4.336, 4.066, 11.18], [6.283, 8.716, 9.585], [8.678, 2.318, 18.682], [0.784, 3.856, 20.234], [2.876, 7.592, 17.132], [9.883, 3.992, 24.203], [1.826, 3.997, 24.242], [7.394, 2.249, 22.434], [2.275, 0.449, 18.888], [0.678, 9.242, 23.823], [3.999, 5.327, 17.945], [9.921, 2.241, 22.246], [1.827, 7.491, 24.242], [0.219, 7.419, 16.271], [4.628, 4.003, 24.184], [2.21, 7.626, 19.094], [3.259, 7.496, 22.708], [10.092, 2.131, 20.08], [2.203, 3.763, 18.655], [6.096, 8.769, 18.437], [4.629, 0.503, 24.186], [0.906, 9.222, 18.525], [9.92, 5.743, 22.246], [4.669, 5.748, 22.226], [0.643, 7.489, 20.429], [8.618, 0.334, 20.654], [8.511, 3.999, 22.73], [3.298, 0.786, 20.612], [8.511, 0.499, 22.73], [0.679, 5.744, 23.825], [7.396, 5.751, 22.435], [5.919, 9.251, 23.818], [4.628, 7.5, 24.182], [4.839, 5.486, 20.054], [0.68, 2.243, 23.825], [2.14, 9.243, 22.424], [4.668, 2.246, 22.229], [8.708, -1.083, 18.555], [8.803, 4.095, 20.624], [6.536, 5.918, 19.127], [5.921, 2.25, 23.817], [8.258, 8.732, 15.894], [8.414, 7.88, 20.6], [7.068, 4.001, 24.247], [6.092, 0.698, 19.66], [2.143, 2.246, 22.427], [9.884, 7.499, 24.202], [10.07, 9.24, 20.192], [5.481, -0.283, 15.865], [1.83, 0.492, 24.242], [9.179, 5.573, 18.453], [5.921, 5.751, 23.814], [0.673, 0.417, 20.37], [1.018, 2.081, 18.55], [10.03, 9.117, 16.944], [7.706, 4.08, 18.927], [3.459, 9.239, 19.067], [3.26, 0.496, 22.71], [7.071, 0.502, 24.252], [7.392, 9.252, 22.436], [4.781, 2.066, 20.125], [7.068, 7.502, 24.248], [3.259, 3.998, 22.71], [7.093, -0.973, 19.981], [2.14, 5.746, 22.423], [8.51, 7.502, 22.728], [3.543, 7.011, 20.431], [2.963, 0.093, 16.974], [6.018, 3.656, 19.93], [4.667, 9.249, 22.229], [9.888, 0.493, 24.198], [9.919, 9.239, 22.243], [-0.176, 5.605, 20.139], [4.431, 9.214, 17.234], [5.138, 7.307, 16.392], [3.659, 2.247, 18.43], [6.915, 2.04, 12.585], [-0.132, 0.044, 15.812], [3.498, 3.988, 20.454], [6.324, 8.18, 14.251], [7.004, 5.816, 15.153], [1.798, 3.896, 16.695], [7.404, 7.084, 17.365], [6.154, 3.089, 14.855], [-0.094, 8.634, 13.838], [3.149, 9.667, 11.749], [1.355, 5.743, 18.663], [3.662, 2.096, 15.648], [7.684, 3.97, 16.841], [0.057, 5.226, 16.349], [7.76, 0.993, 16.523]]}, "run_times": ["melt and quench of 2 cells with the learned potential PET-MAD, 64 runs (161 atoms): 2,527 to 5,559 s each on 4 vCPUs (AMD EPYC, Intel Xeon).", "r²SCAN relaxation, 128 runs (161 atoms): 138 to 1,475 s each on 16 vCPUs (AMD EPYC, Intel Xeon).", "HSE06 single point, 4 runs (161 atoms): 414 to 770 s each on 16 vCPUs (AMD EPYC, Intel Xeon)."]}